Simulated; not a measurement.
{"formula": "AgPSe3", "space_group": "C2/m", "property": "Seebeck coefficient against doping and temperature", "of": {"carriers": "holes"}, "method": {"name": "Boltzmann equation at a constant relaxation time, on HSE06's bands with spin–orbit coupling", "program": "The DFT code and BoltzTraP2 26.3.1", "known_error": "In our tests on 16 doped crystals with gaps under 1 eV in r²SCAN, it missed 66 measured coefficients by 20 μV/K in the median, and nine in ten by under 70. Our tests had bands that were fitted to HSE06's levels at fewer k-points."}, "notes": ["Each mass is that of one parabolic band with as many holes and the same conductivity or Seebeck coefficient.", "The values without an axis are for grains of all orientations side by side. In so low a symmetry the axes are the conductivity's principal ones, which are found anew at each doping and temperature.", "While one sign of carrier conducts, the coefficient depends on how the relaxation time changes with energy, and not on its length. The second set of values has scattering in proportion to the density of states, which in doped crystals missed measurements by more, nearly always falling short, and sometimes had the wrong sign.", "Doping only moves the Fermi level in the static crystal's bands, which is crude at 10²¹ per cm³. Phonon drag and polarons are left out, and whether the crystal can be so doped or so heated isn't calculated.", "The remaining notes are on the crystal's structure and ground state.", "r²SCAN+rVV10 puts Cu's and Ag's filled d levels too high, so such a compound's gap is typically 0.6 to 1.1 eV too narrow, and can close."], "caution": "Some of these results are doubtful; see the notes after them.", "structure": {"cell": {"a": 12.088, "b": 7.108, "c": 6.92, "beta": 127.87}, "sites": [["Ag", "4g", 0, 0.2142, 0], ["P", "4i", 0.1586, 0, 0.7263], ["Se", "4h", 0, 0.2378, 0.5], ["Se", "4i", 0.2187, 0, 0.0979], ["Se", "4i", 0.3235, 0, 0.6895]], "relaxed_in": "r²SCAN+rVV10", "starting_structure": "a calculated one, made by putting other elements into a structure from the Materials Project or the Crystallography Open Database and relaxing it with the learned potential PET-OMat"}, "values": {"net_doping_per_cm3": [1e+18, 1e+19, 1e+20, 1e+21], "seebeck_coefficient_microvolt_per_K": {"300 K": [641, 443, 248, 77], "600 K": [718, 520, 323, 138], "900 K": [761, 565, 367, 176]}, "seebeck_coefficient_with_scattering_by_density_of_states_microvolt_per_K": {"300 K": [598, 400, 210, 52], "600 K": [680, 482, 285, 103], "900 K": [721, 527, 329, 140]}, "seebeck_coefficient_by_axis_microvolt_per_K": {"best conducting": {"300 K": [644, 446, 251, 80], "600 K": [721, 522, 325, 138], "900 K": [761, 564, 366, 173]}, "second": {"300 K": [632, 434, 239, 70], "600 K": [708, 510, 313, 129], "900 K": [752, 556, 358, 168]}, "third": {"300 K": [648, 450, 254, 78], "600 K": [727, 528, 331, 148], "900 K": [773, 577, 379, 189]}}, "conductivity_over_relaxation_time_1e18_per_ohm_m_s": {"300 K": [0.033, 0.33, 3.2, 26], "600 K": [0.027, 0.27, 2.7, 24], "900 K": [0.023, 0.23, 2.3, 21]}, "conductivity_over_relaxation_time_by_axis_1e18_per_ohm_m_s": {"best conducting": {"300 K": [0.044, 0.43, 4.3, 36], "600 K": [0.037, 0.37, 3.6, 32], "900 K": [0.032, 0.31, 3.1, 28]}, "second": {"300 K": [0.034, 0.34, 3.2, 24], "600 K": [0.026, 0.26, 2.5, 21], "900 K": [0.021, 0.21, 2.1, 18]}, "third": {"300 K": [0.022, 0.22, 2.2, 19], "600 K": [0.019, 0.19, 1.9, 17], "900 K": [0.017, 0.17, 1.7, 16]}}, "undoped_seebeck_coefficient_microvolt_per_K": {"900 K": -29}, "undoped_seebeck_coefficient_with_scattering_by_density_of_states_microvolt_per_K": {"900 K": -356}, "undoped_seebeck_coefficient_by_axis_microvolt_per_K": {"best conducting": {"900 K": -242}, "second": {"900 K": -5}, "third": {"900 K": 407}}, "undoped_conductivity_over_relaxation_time_1e18_per_ohm_m_s": {"900 K": 0.0014}, "undoped_conductivity_over_relaxation_time_by_axis_1e18_per_ohm_m_s": {"best conducting": {"900 K": 0.0022}, "second": {"900 K": 0.0011}, "third": {"900 K": 0.001}}, "undoped_carriers_of_each_sign_per_cm3": {"900 K": 2.9e+16}, "fermi_level_below_the_valence_band_top_eV": {"300 K": [-0.13, -0.07, -0.01, 0.1], "600 K": [-0.32, -0.2, -0.08, 0.08], "900 K": [-0.52, -0.35, -0.16, 0.04]}, "conductivity_mass_in_electron_masses": {"300 K": [0.85, 0.85, 0.87, 1.1], "600 K": [1.0, 1.0, 1.1, 1.2], "900 K": [1.2, 1.2, 1.2, 1.3]}, "seebeck_mass_in_electron_masses": {"300 K": [3.1, 3.1, 3.1, 2.6], "600 K": [2.9, 2.9, 2.8, 2.7], "900 K": [2.7, 2.7, 2.7, 2.6]}, "highest_power_factor_over_relaxation_time_1e10_W_per_m_K2_s": {"300 K": 24, "600 K": 46, "900 K": 65}, "doping_at_that_power_factor_per_cm3": {"300 K": 3e+20, "600 K": 7e+20, "900 K": 1e+21}, "seebeck_coefficient_at_that_power_factor_microvolt_per_K": {"300 K": 168, "600 K": 169, "900 K": 176}, "gap_of_these_bands_eV": 1.53}, "ground_state": {"method": "r²SCAN+rVV10", "program": "dft", "energy_above_hull_meV_per_atom": 15, "magnetic_order": "none"}, "notes_on_the_results": {"notes": ["HSE06's levels were calculated at every k-point. A rough fit to them, from r²SCAN's bands, served only to choose the first of those k-points.", "The bands have a gap of 1.53 eV, against a gap of 1.00 eV in r²SCAN with spin–orbit coupling.", "Within 0.3 eV of their top, the valence bands have maxima at a point near k = (0.07, 0.21, 0.22) (4 valleys), at a point near k = (0, 0.42, 0) (2 valleys), at a point near k = (0.31, 0, 0.06) (2 valleys, 0.11 eV lower), at Γ (one valley, 0.15 eV lower) and further off at other points. Here k is in the reciprocal axes of the conventional cell. Valleys with a barrier of under 15 meV between them count as one. Where two bands cross, the interpolation can make the crossing look like a valley.", "The sums count the calculated bands' states within 1.2 eV of the band edges, with BoltzTraP2's limit on the Fermi function's argument (fd._FD_XMAX) set to 60. For the second set, our script finds the mean squared velocity at each energy in bins of 0.005 meV, on up to eight randomly shifted k-meshes.", "BoltzTraP2 interpolated the bands from 414 k-points that symmetry leaves distinct, and misses further points near the edges by about 3 meV. As a check, the sums were repeated with those further points in the interpolation, with other random shifts. That changes the given tables of Seebeck coefficients and conductivities by 2% or less, with a coefficient's size taken as at least 86 μV/K and at most 500.", "The undoped values hang on the gap, and the coefficient above all on the assumption that electrons and holes have the same relaxation time. At 900 K they hold only for a perfect crystal, since a real one's defects can outnumber so few carriers. At 300 and 600 K so few carriers cross the gap that they aren't given.", "The highest power factor is sought among the dopings of 10¹⁷ to 10²¹ per cm³ that give the coefficient the carriers' own sign, and leave the Fermi level within 0.5 eV of the gap. At 900 K it is still rising at one of those limits."]}, "run_times": {"this_property": ["r²SCAN single point, 2 runs (10 atoms): 8 s (48 k-points) and 17 s (189 k-points) on 4 vCPUs (AMD EPYC).", "r²SCAN single point with band energies, 3 runs (10 atoms, 48 k-points): from 14 s (bands at 30 k-points) to 19 s (bands at 70 k-points) on 4 vCPUs (AMD EPYC), summing to 48 s.", "r²SCAN+SOC single point with band energies, 8 runs (10 atoms, 48 k-points): from 9 s (bands at 10 k-points) to 38 s (bands at 55 k-points) on 16 vCPUs, summing to 3.0 min.", "Gaussian-process model of a hybrid's correction to the bands, 4 runs: 1 to 3 s each on 4 vCPUs (Intel Xeon), summing to 7 s.", "HSE06+SOC single point with band energies, 3 runs (10 atoms, 16 k-points, light settings): from 55 s (bands at 12 k-points) to 1.9 min (bands at 18 k-points) on 16 vCPUs (AMD EPYC), summing to 3.9 min.", "HSE06+SOC single point with band energies, 6 runs (10 atoms, 16 k-points, light settings): from 7.5 min (bands at 25 k-points) to 32 min (bands at 96 k-points) on 16 vCPUs (Intel Xeon), summing to 2.2 h.", "BoltzTraP2, band interpolation and Boltzmann transport, 2 runs (10 atoms, 7 bands): 22 s (414 irreducible k-points) and 28 s (454 irreducible k-points) on 4 vCPUs (Intel Xeon).", "BoltzTraP2, band interpolation and search for valleys (10 atoms, 7 bands, 414 irreducible k-points): 8 s on 4 vCPUs (Intel Xeon).", "Together these used 37 vCPU-hours."]}}